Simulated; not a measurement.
{"formula": "Na2Nb4O11", "space_group": "Cc", "property": "electric field gradients and quadrupole couplings", "method": {"name": "r²SCAN", "program": "dft", "known_error": "In our tests on 74 crystals, 83 quadrupole couplings of various elements lay typically 10% from the measured ones, and within 25% four times in five, though small ones can be far off."}, "notes": ["The gradients are for atoms at rest. Vzz is the tensor's principal value of largest size. A coupling is the size of eQVzz/h, for the isotope's tabulated quadrupole moment Q (Stone, IAEA, INDC(NDS)-0833, 2021). A site's number counts its element's sites in the structure's order.", "The remaining notes are on the crystal's structure and ground state.", "In a wide-gap oxide of Ti, V, Nb, Ta, Mo or W, the gap in r²SCAN is typically 0 to 15% below the measured edge of absorption, by our tests."], "caution": "Some of these results are doubtful; see the notes after them.", "structure": {"cell": {"a": 11.039, "b": 6.122, "c": 12.738, "beta": 106.21}, "sites": [["Na", "4a", 0, 0.2386, 0], ["Na", "4a", 0.1775, 0.2477, 0.5122], ["Nb", "4a", 0.087, 0.1252, 0.7477], ["Nb", "4a", 0.2694, 0.4224, 0.2587], ["Nb", "4a", 0.3289, 0.2401, 0.0021], ["Nb", "4a", 0.4152, 0.0764, 0.7602], ["O", "4a", 0.0125, 0.1358, 0.5983], ["O", "4a", 0.0915, 0.4841, 0.7568], ["O", "4a", 0.172, 0.1367, 0.9197], ["O", "4a", 0.2076, 0.1332, 0.2567], ["O", "4a", 0.2506, 0.2479, 0.7292], ["O", "4a", 0.2572, 0.4103, 0.1026], ["O", "4a", 0.3234, 0.5132, 0.9156], ["O", "4a", 0.3586, 0.0118, 0.6028], ["O", "4a", 0.4356, 0.2537, 0.2894], ["O", "4a", 0.4302, 0.0897, 0.9171], ["O", "4a", 0.478, 0.3638, 0.7618]], "relaxed_in": "r²SCAN", "starting_structure": "a measured one from the Crystallography Open Database"}, "values": {"sites": {"Na1": {"Vzz_1e21_V_per_m2": 0.44, "asymmetry": 0.96, "Vzz_axis": "at 57° to its shortest bond (to O)", "isotope": "23Na", "quadrupole_coupling_size_MHz": 1.11, "highest_NQR_line_MHz": 0.635}, "Na2": {"Vzz_1e21_V_per_m2": 0.45, "asymmetry": 0.79, "Vzz_axis": "at 81° to its shortest bond (to O)", "isotope": "23Na", "quadrupole_coupling_size_MHz": 1.14, "highest_NQR_line_MHz": 0.625}, "Nb1": {"Vzz_1e21_V_per_m2": 7.1, "asymmetry": 0.36, "isotope": "93Nb", "quadrupole_coupling_size_MHz": 55.0, "highest_NQR_line_MHz": 9.06}, "Nb2": {"Vzz_1e21_V_per_m2": 13.6, "asymmetry": 0.46, "isotope": "93Nb", "quadrupole_coupling_size_MHz": 105, "highest_NQR_line_MHz": 17.3}, "Nb3": {"Vzz_1e21_V_per_m2": 4.89, "asymmetry": 0.34, "isotope": "93Nb", "quadrupole_coupling_size_MHz": 37.8, "highest_NQR_line_MHz": 6.25}, "Nb4": {"Vzz_1e21_V_per_m2": 13.3, "asymmetry": 0.45, "isotope": "93Nb", "quadrupole_coupling_size_MHz": 103, "highest_NQR_line_MHz": 16.8}, "O1": {"Vzz_1e21_V_per_m2": 1.86, "asymmetry": 0.8, "isotope": "17O", "quadrupole_coupling_size_MHz": 1.15, "highest_NQR_line_MHz": 0.314}, "O2": {"Vzz_1e21_V_per_m2": -1.94, "asymmetry": 0.74, "isotope": "17O", "quadrupole_coupling_size_MHz": 1.2, "highest_NQR_line_MHz": 0.332}, "O3": {"Vzz_1e21_V_per_m2": 1.18, "asymmetry": 0.54, "isotope": "17O", "quadrupole_coupling_size_MHz": 0.728, "highest_NQR_line_MHz": 0.208}, "O4": {"Vzz_1e21_V_per_m2": 2.91, "asymmetry": 0.16, "isotope": "17O", "quadrupole_coupling_size_MHz": 1.8, "highest_NQR_line_MHz": 0.537}, "O5": {"Vzz_1e21_V_per_m2": -2.57, "asymmetry": 0.74, "isotope": "17O", "quadrupole_coupling_size_MHz": 1.59, "highest_NQR_line_MHz": 0.439}, "O6": {"Vzz_1e21_V_per_m2": -2.41, "asymmetry": 0.15, "isotope": "17O", "quadrupole_coupling_size_MHz": 1.49, "highest_NQR_line_MHz": 0.446}, "O7": {"Vzz_1e21_V_per_m2": -1.73, "asymmetry": 0.7, "isotope": "17O", "quadrupole_coupling_size_MHz": 1.07, "highest_NQR_line_MHz": 0.298}, "O8": {"Vzz_1e21_V_per_m2": -1.68, "asymmetry": 0.58, "isotope": "17O", "quadrupole_coupling_size_MHz": 1.04, "highest_NQR_line_MHz": 0.295}, "O9": {"Vzz_1e21_V_per_m2": -2.43, "asymmetry": 0.81, "isotope": "17O", "quadrupole_coupling_size_MHz": 1.5, "highest_NQR_line_MHz": 0.41}, "O10": {"Vzz_1e21_V_per_m2": -2.24, "asymmetry": 0.53, "isotope": "17O", "quadrupole_coupling_size_MHz": 1.39, "highest_NQR_line_MHz": 0.396}, "O11": {"Vzz_1e21_V_per_m2": 2.82, "asymmetry": 0.02, "isotope": "17O", "quadrupole_coupling_size_MHz": 1.75, "highest_NQR_line_MHz": 0.524}}}, "ground_state": {"method": "r²SCAN", "program": "dft", "energy_above_hull_meV_per_atom": 6, "magnetic_order": "none"}, "notes_on_the_results": {"notes": ["Where the asymmetry is near 1, Vzz's sign and axis say little."]}, "run_times": {"this_property": ["r²SCAN single point with electric field gradients (34 atoms, 100 k-points): 19 s on 16 vCPUs (AMD EPYC)."]}}